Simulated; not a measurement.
{"formula": "LiPdH2F8", "space_group": "P-1", "property": "band gap", "method": {"name": "HSE06, without phonons or spin–orbit coupling", "program": "dft", "known_error": "In our one test on a magnet of a 4d or 5d metal HSE06's gap was about 2 eV wider than the measured one, and in 44 magnetic insulators of 3d metals it missed by 0.7 eV on average."}, "notes": ["The least direct gap is taken within one spin.", "HSE06's band edges were sought on its k-mesh, at points where the ground state's bands lie at or near their edges, and where its own levels pointed to a narrower gap. So a place that symmetry doesn't fix is usually taken from those bands, and is only rough.", "Coordinates of k are in the reciprocal axes of the conventional cell.", "The remaining notes are on the crystal's structure and ground state.", "r²SCAN+rVV10 can choose the wrong magnetic order, or give one to a crystal that really has none."], "caution": "The crystal's structure or ground state is in some doubt; see the notes after the results.", "values": {"band_gap_eV": 1.6, "gap_type": "indirect", "valence_top_at": "near k = (0.02, 0.27, 0.18)", "conduction_bottom_at": "zone-boundary point k = (0.5, 0, 0.5)", "least_direct_gap_eV": 1.69, "least_direct_gap_at": "near k = (0.36, 0.08, −0.35)", "sizes_of_the_largest_moments_within_atomic_spheres_μB": {"Pd": 0.41, "F": 0.17}}, "structure": {"cell": {"a": 4.465, "b": 4.8, "c": 6.017, "alpha": 81.35, "beta": 89.01, "gamma": 89.14}, "sites": [["Li", "1a", 0, 0, 0], ["Pd", "1b", 0, 0, 0.5], ["H", "2i", 0.2534, 0.4961, 0.8522], ["F", "2i", 0.2344, 0.8225, 0.7463], ["F", "2i", 0.2329, 0.8602, 0.2786], ["F", "2i", 0.2346, 0.3192, 0.474], ["F", "2i", 0.2587, 0.3233, 0.9528]], "relaxed_in": "r²SCAN+rVV10", "starting_structure": "a calculated one from the Alexandria database"}, "ground_state": {"method": "r²SCAN+rVV10", "program": "dft", "energy_above_hull_meV_per_atom": 27, "band_gap_eV": 0.2, "magnetic_order": "ferromagnetic", "kind_of_order_is_decided_in_this_method": false}, "notes_on_the_results": {"notes": ["Both edges belong to the minority spin.", "The remaining notes are on the crystal's structure and ground state.", "The magnetic order is undecided, since the lowest states are too close to rank with confidence."]}, "run_times": {"this_property": ["HSE06 single point with band energies, 3 runs (12 atoms, 64 k-points, spin-polarised): from 23 s (bands at 15 k-points) to 48 s (bands at 7 k-points) on 16 vCPUs, summing to 1.7 min."]}}